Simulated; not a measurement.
{"formula": "TiNiRhCu", "space_group": "Pmmm", "property": "plasma frequency and Fermi velocity", "method": {"name": "r²SCAN", "program": "The DFT code and BoltzTraP2 26.3.1", "known_error": "In our tests on 28 metals, its plasma frequencies missed the measured ones by 13% in the median and were mostly too high, most of all in the magnets Fe and FeSn, at 1.7 and 2.6 times the measured."}, "notes": ["BoltzTraP2 interpolated the bands from 630 irreducible k-points. The sums over the Fermi surface are at 300 K, without spin–orbit coupling. The plasma frequency is Drude's, unscreened. All electrons are taken to have one mean free path λ, which isn't calculated. Correlations that make electrons heavier are left out."], "values": {"plasma_frequency_eV": 2.7, "rms_fermi_velocity_1e5_m_per_s": 4.12, "resistivity_times_mean_free_path_1e-16_ohm_m2": 32.6, "lowest_plasma_frequency_eV": 2.4, "highest_plasma_frequency_eV": 2.98, "resistivity_times_mean_free_path_along_best_axis_1e-16_ohm_m2": 28.8, "resistivity_times_mean_free_path_along_worst_axis_1e-16_ohm_m2": 37.1}, "structure": {"cell": {"a": 3.458, "b": 3.734, "c": 3.903}, "sites": [["Ti", "1a", 0, 0, 0], ["Ni", "1d", 0.5, 0, 0.5], ["Rh", "1f", 0.5, 0.5, 0], ["Cu", "1g", 0, 0.5, 0.5]], "relaxed_in": "r²SCAN", "starting_structure": "a calculated one from the Alexandria database"}, "ground_state": {"method": "r²SCAN", "program": "dft", "energy_above_hull_meV_per_atom": 23, "magnetic_order": "none"}, "notes_on_the_results": {"notes": ["The plasma frequency is 2.98 eV along c, 2.68 along b and 2.40 along a, with a root mean square of 2.70. On their own k-mesh, these sums have 0.21 states per eV and atom at the Fermi level.", "The resistivity times λ is 28.8 × 10⁻¹⁶ Ω m² along c, 33.0 along b and 37.1 along a, with a harmonic mean of 32.6."]}, "run_times": {"this_property": ["r²SCAN single point with band energies, 3 runs (4 atoms, 864 k-points): from 11 s (bands at 250 k-points) to 16 s (bands at 630 k-points) on 4 vCPUs (AMD EPYC), summing to 40 s.", "BoltzTraP2, band interpolation and Boltzmann transport, 2 runs (4 atoms, 5 bands): 7 s (250 irreducible k-points) and 8 s (630 irreducible k-points) on 4 vCPUs (AMD EPYC).", "Together these used 3.7 vCPU-minutes."]}}